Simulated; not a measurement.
{"formula": "V4BC2", "space_group": "Cmcm", "property": "Bader charges", "method": {"name": "r²SCAN, with Bader's analysis of the density", "program": "our DFT code", "known_error": "In our tests on over 100 crystals, our DFT code's and VASP's mean charges of an element differed by 0.01 e in the median, and by about 0.3 e at most, in perchlorates, where our DFT code's match a calculation with all the electrons."}, "notes": ["Sites are numbered by element in the order of the structure's list, and are given only where an element's atoms differ by 0.05 e or more.", "A Bader charge is not an oxidation state: in a salt it's usually smaller, and in an alloy it also counts how the atoms share the space.", "Our own script averages the atoms' charges, and gives any maximum of the density on a bond between two like atoms of a non-metal or metalloid to those atoms.", "Electrons between the atoms, as in an electride, count as an atom's unless the density has a maximum there."], "structure": {"cell": {"a": 2.955, "b": 9.503, "c": 9.791}, "sites": [["V", "4a", 0, 0, 0], ["V", "4c", 0, 0.4449, 0.25], ["V", "8f", 0, 0.2704, 0.6172], ["B", "4c", 0, 0.1042, 0.25], ["C", "8f", 0, 0.3625, 0.0642]], "relaxed_in": "r²SCAN", "starting_structure": "a calculated one from the Alexandria database"}, "values": {"mean_charges_e": {"V": 1.26, "B": -1.51, "C": -1.77}, "charges_of_unlike_sites_e": {"V1": 1.39, "V2": 1.18, "V3": 1.24}, "mean_basin_volumes_Å3": {"V": 8.8, "B": 12.5, "C": 10.4}}, "ground_state": {"method": "r²SCAN", "program": "our DFT code", "energy_above_hull_meV_per_atom": 52, "magnetic_order": "none"}, "run_times": {"this_property": ["Our DFT code, r²SCAN single point with Bader charges (14 atoms, 640 k-points): 11 s on 16 vCPUs (AMD EPYC)."]}}